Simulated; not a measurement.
{"formula": "ZnSeO3", "space_group": "Pbca", "property": "relaxed structure and ground state", "method": {"name": "LAK", "program": "VASP 6.6.1", "in_general": "The crystal is relaxed with density functional theory in VASP, a plane-wave PAW code, using LAK, a meta-GGA functional, with spin. DFT starts from a learned potential's guess (PET-MAD or PET-OMat) where that lies near the starting structure, and from the starting structure too where the guess goes far. A few collinear magnetic orders are tried wherever a moment survives, and the relaxation keeps the starting symmetry unless such an order lowers it. All this is at 0 K, for perfectly ordered crystals, without zero-point energy, spin–orbit coupling, a Hubbard U or long-range dispersion forces. VASP gives the energies, forces and stresses, and our own optimiser moves the atoms and the cell, with the stress corrected for the finite cutoff."}, "values": {"volume_Å3_per_atom": 13.84, "density_g_per_cm3": 4.62, "formation_energy_eV_per_atom": -1.273, "band_gap_eV": 4.7, "least_direct_gap_eV": 4.71, "magnetic_order": "none"}, "structure": {"cell": {"a": 6.281, "b": 12.107, "c": 7.279}, "sites": [["Zn", "8c", 0.1332, 0.0954, 0.1084], ["Se", "8c", 0.1113, 0.1422, 0.5455], ["O", "8c", 0.017, 0.5935, 0.1506], ["O", "8c", 0.1584, 0.5654, 0.5298], ["O", "8c", 0.1992, 0.2338, 0.9688]], "relaxed_in": "LAK", "starting_structure": "a measured one from the Crystallography Open Database", "before_relaxation": {"space_group": "Pbca", "cell": {"a": 6.225, "b": 11.976, "c": 7.188}, "sites": [["Zn", "8c", 0.1352, 0.0957, 0.1074], ["Se", "8c", 0.1118, 0.1425, 0.5445], ["O", "8c", 0.0154, 0.5932, 0.1518], ["O", "8c", 0.1602, 0.5655, 0.5311], ["O", "8c", 0.202, 0.234, 0.9657]]}}, "measured": ["Measured at an unlisted temperature: a = 6.225 Å, b = 11.976 Å and c = 7.188 Å (Bensch and Günter, Zeitschrift für Kristallographie 174, 291, 1986; COD 9017370). The relaxed volume is 3.3% larger. In the measured cell, the relaxed fractional coordinates put every atom within 0.03 Å of its measured place."], "notes_on_the_results": {"notes": ["Relaxed ZnSeO₃: space group Pbca, 40 atoms in the primitive cell, 13.84 Å³ per atom, 4.62 g/cm³", "Neighbours: Zn has 5 O at 1.99 to 2.22 Å. Se has 3 O (1 at 1.69, 1 at 1.72 and 1 at 1.74 Å) [SeO₃ trigonal pyramid]. O1 has 1 Se at 1.74 Å and 2 Zn at 1.99 and 2.22 Å. O2 has 1 Se at 1.72 Å and 2 Zn at 2.04 and 2.12 Å. O3 has 1 Se at 1.69 Å and 1 Zn at 2.00 Å (Se–O–Zn 120°). The shortest Zn–Zn distance is 3.26 Å.", "Formation energy: −1.273 eV per atom, from hcp Zn (space group P6_3/mmc), trigonal Se (space group P3_121) and O₂ molecules.", "Magnetism: no moments survive from a start with parallel spins.", "Band gap (LAK): 4.70 eV, indirect, from a point near k = (0.11, 0, 0.33) to a point near k = (0, 0, 0.27). At their nearest, the two edges' k-points lie 0.12 Å⁻¹ apart. The least direct gap is 4.71 eV, at a point near k = (0, 0, 0.27). Here k is in the reciprocal axes of the conventional cell."]}, "run_times": {"this_calculation": ["The learned potential PET-MAD, first guess at the structure, which DFT may not use (40 atoms): 11 s on 4 vCPUs (Intel Xeon).", "VASP, LAK single point (40 atoms, 12 k-points, spin-polarised, light settings): 19 min on 4 vCPUs (Intel Xeon).", "VASP, LAK single point (40 atoms, 36 k-points): 8.2 min on 16 vCPUs (AMD EPYC).", "The learned potential PET-OMat, finite-difference Hessian to precondition DFT's relaxation (40 atoms): 17 s on 4 vCPUs (Intel Xeon).", "VASP, LAK relaxation (40 atoms, 12 k-points, 11 steps): 40 min on 16 vCPUs (AMD EPYC).", "VASP, LAK single point with band energies (40 atoms, 18 k-points, bands at 76 k-points): 32 min on 16 vCPUs (AMD EPYC).", "Together these used 23 vCPU-hours."]}}